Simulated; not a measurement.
{"formula": "CaS3O10", "space_group": "P2_1/c", "property": "doping limits", "method": {"name": "r²SCAN supercells of the charged native defects, at one k-point, corrected for their size, and set against HSE06's band edges", "program": "VASP 6.6.1, with our DFT code for the band edges and the permittivity, and pydefect 0.10.1 for the correction", "known_error": "Where two crystals' limits differed by 0.75 eV or more, the one with the lower value had reached the higher measured carrier density in 26 of 26 p-type pairs, mostly against three oxides, and 36 of 47 n-type ones, and in wide gaps the limits can be too hopeful by 0.7 eV or more."}, "notes": ["A limit is the Fermi level at which the first of these native defects costs nothing, and says nothing of whether a dopant dissolves or is shallow.", "The remaining notes are on the crystal's structure and ground state.", "The gap in r²SCAN is typically 20 to 30% too narrow, by our tests."], "caution": "Some of these results are doubtful; see the notes after them.", "values": {"host_band_gap_eV": 7.28, "p_type_limit_above_valence_band_eV": 0.38, "n_type_limit_below_conduction_band_eV": null, "growth_for_these_limits": "the best for each doping", "are_only_lower_bounds": true}, "structure": {"cell": {"a": 8.425, "b": 9.075, "c": 12.935, "beta": 128.83}, "sites": [["Ca", "4e", 0.2259, 0.2253, 0.0228], ["S", "4e", 0.0556, 0.0763, 0.2128], ["S", "4e", 0.2961, 0.612, 0.1388], ["S", "4e", 0.3533, 0.6645, 0.502], ["O", "4e", 0.0078, 0.5759, 0.6728], ["O", "4e", 0.0918, 0.6552, 0.0795], ["O", "4e", 0.1182, 0.1609, 0.1497], ["O", "4e", 0.1646, 0.1045, 0.3511], ["O", "4e", 0.1784, 0.6497, 0.3488], ["O", "4e", 0.3196, 0.5644, 0.5716], ["O", "4e", 0.328, 0.0423, 0.6338], ["O", "4e", 0.3299, 0.6721, 0.0273], ["O", "4e", 0.4526, 0.6863, 0.26], ["O", "4e", 0.4608, 0.1578, 0.9793]], "relaxed_in": "r²SCAN", "starting_structure": "a calculated one from the Materials Project"}, "ground_state": {"method": "r²SCAN", "program": "our DFT code", "energy_above_hull_meV_per_atom": 0, "magnetic_order": "none"}, "notes_on_the_results": {"notes": ["The limits are from vacancies of Ca, S and O; the vacancy of a whole S₃O₁₀ ion; interstitial Ca, S and O; the antisites O on Ca, O on S, Ca on O and S on O. Of the sites of O, only three were calculated. Net charges are in brackets, with any spin. With its electrons paired, each is taken at its usual charges, or, if it has none, at growing charges of both signs, up to one that is too great for it, and beyond 4 only as far as its ions' full charges lead. Unpaired electrons are tried where one of those states has a level for them. A listed state needn't be the defect's stable one anywhere in the gap, and at a high charge may include carriers that the host traps beside it. No molecular ion was calculated as an interstitial. The supercell has 112 atoms, and its images lie 12.4 Å apart. There, at one mean-value k-point, away from Γ, VASP relaxed 121 defect structures with PBEsol, and then, with r²SCAN, each defect's best at each charge that it held. A relaxation stops, often at its first step in the second functional, once it is predicted to gain under 4 meV more in the first or 8 meV in the second, and that gain is counted. One that runs out of steps may have up to 50 meV left. The size correction (after Kumagai and Oba) uses a static permittivity of 5.3 to 6.1 by axis.", "Aligned by the mean electrostatic potential, HSE06's valence-band top lies 0.86 eV below r²SCAN's, and its conduction-band bottom 0.53 eV above r²SCAN's, whose gap is 5.89 eV with the supercell's settings. The chemical potentials are bounded by the crystal's competing phases, calculated in our DFT code with r²SCAN at 0 K, and by O₂ at 1000 K and 1 bar, with free energies from CODATA and the NIST-JANAF tables. Any lower form of its own formula is ignored.", "p-type limit: 0.38 eV, counted from the valence-band top into the gap. With the Fermi level there, the S₃O₁₀ vacancy (2+) costs nothing. This is in the growth that favours p-type doping most, with chemical potentials, counted from the elements at 0 K, of −9.44 eV for Ca, −1.17 eV for S and −1.10 eV for O, in equilibrium with O₂ gas at 1000 K and 1 bar and solid SO₃ from the Materials Project.", "In that growth, with the Fermi level at the valence-band top, the formation energies, in the order in which the donors would pin it, are −0.76 eV for the S₃O₁₀ vacancy (2+), −0.75 eV for interstitial Ca (2+), −0.57 eV for the O vacancy (2+), 0.24 eV for interstitial S (3+, spin 1/2), 0.34 eV for interstitial S (2+), 0.39 eV for Ca on O (2+), 0.38 eV for the O vacancy (+, spin 1/2), 0.87 eV for S on O (2+), 1.79 eV for S on O (+, spin 1/2), 2.06 eV for interstitial S (+, spin 1/2), 2.35 eV for interstitial Ca (+, spin 1/2), 3.33 eV for Ca on O (+, spin 1/2) and 8.87 eV for O on S (2+). Around the S₃O₁₀ vacancy (2+), its 2 nearest Ca (at first 3.56 to 3.97 Å away) move about 0.25 Å outwards, counted from where the ion's middle was.", "n-type limit: not settled, since a calculation gave no energy for the S vacancy (6−) and interstitial O (2−), which might pin first. The structures that did settle put it at 3.29 eV or more, counted from the conduction-band bottom into the gap. With the Fermi level at that value, the Ca vacancy (2−) costs nothing. This is with chemical potentials, counted from the elements at 0 K, of −8.14 eV for Ca, 0.00 eV for S and −1.58 eV for O, in equilibrium with elemental S and solid CaS₂O₇ (structure by analogy). The limit depends on how stable solid CaS₂O₇ really is, for which only a predicted structure was used.", "In that growth, with the Fermi level at the conduction-band bottom, the formation energies, in the order in which the acceptors would pin it, are −6.57 eV for the Ca vacancy (2−), −6.24 eV for S on O (3−, spin 1/2), −4.14 eV for S on O (2−), −7.73 eV for S on O (4−), −5.01 eV for O on Ca (3−, spin 1/2), −0.75 eV for S on O (−, spin 1/2), −2.23 eV for Ca on O (3−, spin 1/2), −1.76 eV for O on S (3−, spin 1/2), −1.09 eV for O on Ca (2−), −0.32 eV for the Ca vacancy (−, spin 1/2), −0.03 eV for Ca on O (2−), 1.26 eV for O on S (2−), 1.63 eV for O on Ca (−, spin 1/2), 2.62 eV for Ca on O (−, spin 1/2) and 5.51 eV for O on S (−, spin 1/2). For O on S (4−), O on S (6−), Ca on O (4−), a lower form of S on O (4−) and S on O (5−) there is only a rough estimate from PBEsol, by which each would pin the Fermi level later. Around the Ca vacancy (2−), its 8 nearest O (at first 2.38 to 2.70 Å away) move about 0.1 Å outwards.", "HSE06 often falls short in a gap this wide. DD-RSH-CAM, a hybrid whose exact exchange follows the crystal's screening in r²SCAN, puts the band edges 10.6 eV apart, by our DFT code and without spin–orbit coupling. In oxides that is often 0.5 eV or more too wide. With its edges in place of HSE06's, the same defects would give a p-type limit of 2.60 eV. That can't be trusted across so large a difference, but the limits from HSE06 are probably too hopeful.", "Interstitial S (6+), interstitial S (4+), interstitial S (5+), O on Ca (2+), O on Ca (+), O on S (4+), O on S (+), O on S (3+), Ca on O (4+), Ca on O (3+), S on O (4+) and S on O (3+) are left out, since each doesn't hold that charge here, and takes electrons from the valence band or from distant atoms. O on Ca (4−) and O on S (8−) are left out, since each gave no energy, so a limit may in truth lie deeper in the gap. Whether a defect holds a charge was tested only in PBEsol or r²SCAN, so a state that is left out might be held with the Fermi level between r²SCAN's band edge and HSE06's. The p-type limit lies beyond r²SCAN's own band edge, so such a state could pin the Fermi level sooner. One of the runs for each of O on S (4−), O on S (6−), Ca on O (2−), Ca on O (4−), S on O (2−), S on O (4−) and S on O (3−, spin 1/2) gave no usable energy, so a cheaper form may have been missed. A hole or an electron in a wide orbital that is made of a band's own states is taken to move with that band's edge from r²SCAN to HSE06. The formation energies above include that change, which is 0.86 eV for the Ca vacancy (−, spin 1/2).", "A self-trapped hole in the perfect crystal, which isn't counted here, costs nothing with the Fermi level 1.12 eV above the valence-band top, so by this method it pins the Fermi level there first."]}, "run_times": {"this_property": ["Our DFT code, r²SCAN single point (56 atoms, 12 k-points): 20 s on 4 vCPUs (Intel Xeon 6975P-C).", "Our DFT code, HSE06 single point with band energies (56 atoms, 8 k-points, bands at 1 k-point): 3.1 min on 32 vCPUs (AMD EPYC).", "Our DFT code, r²SCAN single point with band energies (56 atoms, 36 k-points, bands at 4 k-points): 16 s on 16 vCPUs (AMD EPYC).", "Our DFT code, r²SCAN DFPT Γ-point phonons, permittivity and Born charges with their ground state (56 atoms, 12 k-points, further k-points of its own for the field's response): 3.6 min on 16 vCPUs (AMD EPYC).", "pydefect, finite-size charge corrections, 119 runs: 1 to 4 s each on 4 vCPUs, summing to 4.8 min.", "Our DFT code, r²SCAN DFPT permittivity and Born charges with their ground state (56 atoms, 12 k-points, further k-points of its own for the field's response): 32 s on 16 vCPUs (AMD EPYC).", "Our DFT code, RPA@r²SCAN dielectric matrix at one q-point with its ground state (56 atoms, 1 k-point, 3,214 empty bands, 100 eV screening cutoff): 2.7 min on 16 vCPUs (AMD EPYC).", "Our DFT code, DD-RSH-CAM single point (56 atoms, 8 k-points): 3.3 min on 32 vCPUs (AMD EPYC).", "Our DFT code, DD-RSH-CAM's screened stand-in single point with band energies (56 atoms, 8 k-points, bands at 1 k-point): 3.7 min on 32 vCPUs (AMD EPYC).", "Its runs, timed or not, include those on the perfect crystal, and any on an element, but not those behind its hull of competing phases."]}}